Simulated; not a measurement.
{"formula": "CaYAlO4", "space_group": "I4mm", "property": "second-order optical susceptibility", "method": {"name": "r²SCAN perturbation theory to third order, for the electrons at low frequency with the ions held", "program": "The DFT code, with our own scripts for the figures over directions", "known_error": "In our tests on 17 crystals with gaps over 1.5 eV in r²SCAN, a main entry was typically 15% from the one measured with infrared light and at worst 3 times it, in NaNO₂, and small entries were far rougher."}, "notes": ["The response has local fields but no excitons, and keeps r²SCAN's own gap, which is about 4.4 eV on its k-mesh, though a mesh can miss the band edges.", "d is half of χ⁽²⁾, in Voigt's notation with x, y and z along a, b and c. Symmetry, and Kleinman's at low frequency, gives the entries that aren't listed, and all change sign in the inverted crystal.", "A powder's d is Kurtz and Perry's root mean square over orientations, which ignores phase matching. The largest d is a size, without its sign.", "Miller's ratio is the powder's d over the cube of the mean linear susceptibility.", "The remaining notes are on the crystal's structure and ground state.", "The gap in r²SCAN is typically 20 to 30% too narrow, by our tests."], "values": {"powder_d_pm_per_V": 1.45, "largest_d_with_pump_and_harmonic_polarised_alike_pm_per_V": 2.6, "light_polarised_for_that_d": "along c", "d_pm_per_V": {"d33": 2.6, "d31": -1.35}, "refractive_indices_for_light_polarised": {"across c": 1.943, "along c": 1.974}, "miller_ratio_pm_per_V": 0.065}, "measured": ["Measured on CaYAlO4 (I4/mmm): refractive index 1.9077 (at 589 nm, middle principal value).", "Measured on CaYAlO4 (I4/mmm): refractive index 1.929 (at 589 nm, greatest principal value)."], "structure": {"cell": {"a": 3.639, "c": 11.803}, "sites": [["Ca", "2a", 0, 0, 0], ["Y", "2a", 0, 0, 0.2847], ["Al", "2a", 0, 0, 0.6378], ["O", "2a", 0, 0, 0.4735], ["O", "2a", 0, 0, 0.8108], ["O", "4b", 0, 0.5, 0.1487]], "relaxed_in": "r²SCAN", "starting_structure": "a calculated one from the Materials Project"}, "ground_state": {"method": "r²SCAN", "program": "dft", "energy_above_hull_meV_per_atom": 16, "magnetic_order": "none"}, "run_times": {"this_property": ["r²SCAN DFPT Raman tensors and χ⁽²⁾ with their ground state (7 atoms, 5×5×5 k-mesh, 6×6×6 k-mesh for the density and further k-points of its own for the field's response): 13 s on 16 vCPUs (AMD EPYC)."]}}